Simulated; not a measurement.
{"formula": "Na8HfP4", "space_group": "Fd-3m", "property": "relaxed structure and formation energy", "method": {"name": "r²SCAN", "program": "dft", "known_error": "On compounds other than oxides and halides in our tests, it missed measured formation enthalpies by 0.06 eV per atom and volumes by 1.6% on average. Its competing phases and elements may have used any of our builds. Put on one zero, their energies agreed within 0.13 meV per atom in nine of ten, but about one magnetic run in fifty ended in another state."}, "notes": ["A learned potential took the relaxation's first steps, and DFT finished it. No distortion of lower symmetry was looked for, except any that an order of spins or orbitals brings, so the crystal may be unstable against one.", "The values with spin–orbit coupling rest on a further run, with no atom moved. All the others leave it out.", "The hull is built from a list of measured and predicted phases of these elements, in the same method. Most of those were relaxed by a learned potential and then loosely by DFT, which in a few left the potential's cell as it was.", "In our tests the cohesive energies of 22 transition metals missed by 0.4 eV per atom on average, and a compound carries its elements' errors in proportion.", "A label such as Na1 counts that element's sites, in the structure's order.", "The formation energy is relative to bcc Na, hcp Hf and black P (measured enthalpies usually start from red P or else from white P, which lies higher).", "Our list of phases has no other structure of this formula, so none was compared.", "The gap in r²SCAN is typically 20 to 30% too narrow, by our tests."], "values": {"formation_energy_eV_per_atom": -0.658, "energy_above_hull_meV_per_atom": 0, "cohesive_energy_eV_per_atom": 2.85, "band_gap_eV": 1.91, "gap_is_direct": true, "least_direct_gap_eV": 1.91, "density_g_per_cm3": 2.58, "volume_Å3_per_atom": 24.04, "magnetic_order": "none", "formation_energy_with_spin_orbit_eV_per_atom": -0.658, "band_gap_with_spin_orbit_eV": 1.9, "least_direct_gap_with_spin_orbit_eV": 1.9, "dimensions_of_bonding": 3, "is_polar": false, "nearest_neighbours_Å": {"Hf–P": 2.5, "Na–Hf": 2.94, "Na–P": 2.94}, "neighbours": {"Na1": "2 Hf at 2.94 Å, 6 P at 3.16 Å and 6 Na at 3.19 Å", "Na2": "4 P (2 at 2.94 and 2 at 3.11 Å) and 2 Na at 3.19 Å [NaP₄, with angles of 82, 106 and 138°]", "Hf": "4 P at 2.50 Å and 4 Na at 2.94 Å [HfP₄ tetrahedron]", "P": "1 Hf at 2.50 Å and 9 Na (3 at 2.94, 3 at 3.11 and 3 at 3.16 Å)"}, "lowest_mixture_of_other_formulas": [{"formula": "Na5HfP3", "space_group": "P2_1/c", "share_of_atoms": 0.692, "formation_energy_eV_per_atom": -0.733, "structure_is_by_analogy": true}, {"formula": "Na3P", "space_group": "P6_3/mmc", "share_of_atoms": 0.308, "formation_energy_eV_per_atom": -0.469, "structure_is_from": "the Materials Project"}], "energy_above_that_mixture_meV_per_atom": -6}, "structure": {"origin_choice": 2, "cell": {"a": 13.573}, "sites": [["Na", "16c", 0, 0, 0], ["Na", "48f", 0.4047, 0.125, 0.125], ["Hf", "8a", 0.125, 0.125, 0.125], ["P", "32e", 0.2316, 0.2316, 0.2316]], "relaxed_in": "r²SCAN", "before_relaxation": {"source": "a guess, made by putting other elements into another crystal's structure, and relaxing or resizing it with learned potentials", "space_group": "Fd-3m", "origin_choice": 2, "cell": {"a": 13.591}, "sites": [["Na", "16c", 0, 0, 0], ["Na", "48f", 0.4033, 0.125, 0.125], ["Hf", "8a", 0.125, 0.125, 0.125], ["P", "32e", 0.2318, 0.2318, 0.2318]]}}, "notes_on_the_results": {"notes": ["Through its 6 P, Na1 shares faces with 6 Na and 2 Hf, edges with 6 Na, and corners with 18 Na (Na–P–Na 129 to 145°). Through its 4 P, Na2 shares faces with 2 Na, edges with 4 Na and 1 Hf, and corners with 18 Na (Na–P–Na 92 to 152°) and 2 Hf. Through its 4 P, Hf shares faces with 4 Na, edges with 6 Na, and corners with 12 Na.", "The relaxed crystal is itself among the listed phases, one built by analogy with a form of Na₈TiAs₄.", "No moments survive from a start with parallel spins.", "The band gap is direct, at Γ."]}, "run_times": {"relaxation_and_ground_state": ["The learned potential PET-MAD, first guess at the structure, which DFT may not use (26 atoms): 11 s on 4 vCPUs (Intel Xeon).", "r²SCAN single point, 3 runs (26 atoms): from 9 s (2×2×2 k-mesh) to 21 s (4×4×4 k-mesh) on 4 vCPUs (Intel Xeon), summing to 48 s.", "r²SCAN relaxation (26 atoms, 16 k-points, 4 steps): 28 s on 4 vCPUs (Intel Xeon).", "r²SCAN single point with band energies (26 atoms, 16 k-points, bands at 22 k-points): 19 s on 16 vCPUs (Intel Xeon).", "r²SCAN single point with band energies (26 atoms, 16 k-points, bands at 2 k-points): 13 s on 4 vCPUs (Intel Xeon).", "r²SCAN+SOC single point with band energies (26 atoms, 2×2×2 k-mesh, bands at 6 k-points): 15 s on 16 vCPUs (Intel Xeon).", "Together these used 16 vCPU-minutes."]}}